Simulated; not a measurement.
{"step": "the O vacancy + H₂ → 2 H on its cations", "site": "a vacancy of O", "place": "2.9 Å into the amorphous InGaZn₄O₇ from interface 2, amorphous InGaZn₄O₇ over amorphous HfO₂", "stack": "amorphous HfO₂ on amorphous InGaZn₄O₇", "series": ["the reactions of one O vacancy (at O193, a vacancy of O) in a stack of amorphous HfO₂ on amorphous InGaZn₄O₇, by the reagent", "the step the O vacancy + H₂ → 2 H on its cations, at the O vacancy of amorphous InGaZn₄O₇ in a stack of amorphous HfO₂ on amorphous InGaZn₄O₇, by its depth at interface 2, amorphous InGaZn₄O₇ over amorphous HfO₂"], "model": "The clean cell has 263 atoms and is 11.0 × 11.0 Å in the plane. It repeats 14 Å of amorphous InGaZn₄O₇ and 12 Å of amorphous HfO₂, with no vacuum. The periodic stack has 14 Å of amorphous InGaZn₄O₇ and 12 Å of amorphous HfO₂, with two abrupt interfaces and no hydrogen. Both glasses were melted and quenched together, with walls to keep their cations from mixing, on the learned potential NEP89, and then annealed on the learned potential PET-MAD, while a restraint kept the layers from polarising along the normal. This one was chosen from 10 that r²SCAN relaxed, by their energies, gaps, built-in fields and odd coordinations. r²SCAN aged it by keeping whichever of 560 local disturbances lowered it, and relaxed its atoms and its period at a fixed area. It is one model of many possible local structures.", "method": "Plane-wave PAW DFT in our DFT code, with waves that fade out about a cutoff of 510 eV and end at 561, the one k-point (¼, ¼, ¼) and 0.01 eV of Gaussian smearing. A model of springs sketched routes for this step, with its possible partners and the sides from which they meet. A learned potential followed those, and proposed 2 routes. The meta-GGA r²SCAN took a single point at each one's top, and relaxed the ends of each, with all atoms free in a fixed lattice. It ran a climbing-image nudged elastic band of five inner images on 1 of them. The screened hybrid HSE06 then relaxed that route's ends and band again. The values in the double range-separated hybrid HISS are single points on HSE06's structures. The values in r²SCAN+rVV10 and the GGA RPBE are single points on r²SCAN's structures. The periodic images of each stage's fitted dipole are removed by this study's own model of layered dielectrics. Every functional's start, top and end were solved with a search for lower electronic states. This is one step at one site of one model, and another mechanism can be lower. The energies have no vibrations, tunnelling or temperature.", "known_errors": "Against 10 measured activation energies of H₂'s reaction with dangling bonds and of the H's loss, with zero-point terms, HSE06 was 0.35 eV off on average (16% of their size). That missed our marks, but beat predicting no change between like cases. The others' mean misses were: HISS 0.36 eV (17%), r²SCAN 0.39 eV (18%). At the Si and Ge of a channel, its barriers counted from H₂ in the gas were on average 0.33 eV too low (21%), and its energies to free an H atom 0.48 eV too high (18%). Some of the measured barriers count from H₂ dissolved in the oxide, which could move that first error by 0.1 eV (6%) either way. Those are all in Si, SiGe, SiC or SiO₂, and no other material's, passivant's or step's energy was checked. In 162 cases drawn at random, a wider search from another seed found a top over 0.1 eV lower in r²SCAN for 11, by up to 1.05 eV (65% of its barrier). In 124 cases, VASP's r²SCAN barrier on the same structures differed by 0.01 eV on average (0.9%). A site alone was relaxed once from the clean stack's structure, with no search for lower forms. ", "notes": ["In r²SCAN another route's start, with the reactants placed otherwise, lies 0.64 eV under this one's, so the barrier from there is that much higher.", "The two paths differ in whether Zn42–O188, O94–Hf178 and Hf180–O214 change, so some of the functionals' spread may come from that."], "conventions": "The reaction energy is the end's less the start's. Each is this route's own local minimum, with the reactants or the products side by side, and their lowest form can lie well under it. Atoms keep their numbers in the clean stack, but for added ones and the site's own H, which follow those, and z runs across the layers. Each near atom is given in one periodic image, so a bond may cross the cell's edge. An IAO charge is an atom's charge in our DFT code's intrinsic atomic orbitals.", "bonds_in_HSE06": {"broken": ["Zn42–O188", "Zn51–Zn61", "H264–H265"], "formed": ["Zn41–H264", "Zn42–H264", "Zn51–H265", "Zn61–H265"]}, "barrier_eV": {"HSE06": 0.5, "HISS": 0.56, "r²SCAN": 0.43, "r²SCAN+rVV10": 0.42, "RPBE": 0.4}, "reverse_barrier_eV": {"HSE06": 1.53, "HISS": 1.75, "r²SCAN": 1.42, "r²SCAN+rVV10": 1.41, "RPBE": 1.18}, "reaction_energy_eV": {"HSE06": -1.04, "HISS": -1.19, "r²SCAN": -1.0, "r²SCAN+rVV10": -0.98, "RPBE": -0.77}, "eV over the neutral site alone and H₂ in the gas": {"start": {"HSE06": 0.69, "HISS": 0.59, "r²SCAN": 0.61, "r²SCAN+rVV10": 0.48, "RPBE": 1.22}, "top": {"HSE06": 1.18, "HISS": 1.15, "r²SCAN": 1.04, "r²SCAN+rVV10": 0.9, "RPBE": 1.62}, "end": {"HSE06": -0.35, "HISS": -0.6, "r²SCAN": -0.39, "r²SCAN+rVV10": -0.5, "RPBE": 0.45}}, "agreement_of_the_functionals": {"spread_of_the_barrier": "0.16 eV, or 32% of HSE06's barrier", "all_give_the_reaction_energy_one_sign": true}, "paths": {"HSE06": {"distance_along_it_angstrom": [0.0, 0.95, 1.91, 2.71, 3.77, 4.82, 5.78], "uncorrected_energy_eV": [0.0, 0.11, 0.23, 0.5, -0.69, -0.98, -1.04], "lengths_angstrom": {"Ga3–H264": [3.61, 3.39, 3.11, 3.06, 3.15, 3.62, 3.72], "Zn41–H264": [2.33, 2.59, 3.17, 3.47, 2.91, 2.0, 1.78], "Zn42–O188": [1.99, 2.02, 2.13, 2.28, 2.26, 2.19, 2.57], "Zn42–H264": [2.0, 1.92, 1.88, 1.67, 1.56, 1.64, 1.69], "Zn51–Zn61": [2.5, 2.47, 2.46, 2.58, 2.92, 3.0, 2.93], "Zn51–H265": [3.67, 3.11, 2.54, 1.95, 1.6, 1.63, 1.62], "Zn61–H264": [3.3, 3.22, 2.97, 2.62, 2.9, 3.51, 3.79], "Zn61–H265": [3.08, 2.66, 2.32, 1.9, 1.71, 1.73, 1.72], "H264–H265": [0.76, 0.76, 0.77, 1.03, 2.33, 3.43, 3.7]}}, "r²SCAN": {"distance_along_it_angstrom": [0.0, 0.95, 1.73, 2.67, 3.54, 4.61, 5.56], "uncorrected_energy_eV": [0.0, 0.11, 0.21, 0.43, -0.52, -0.92, -1.0], "lengths_angstrom": {"Ga3–H264": [3.62, 3.37, 3.12, 3.07, 3.13, 3.47, 3.76], "Zn41–H264": [2.33, 2.59, 3.05, 3.49, 3.03, 2.26, 1.8], "Zn42–H264": [1.97, 1.9, 1.87, 1.66, 1.54, 1.58, 1.67], "Zn51–Zn61": [2.48, 2.46, 2.45, 2.55, 2.84, 2.99, 2.94], "Zn51–H265": [3.66, 3.1, 2.63, 1.93, 1.59, 1.62, 1.62], "Zn61–H264": [3.31, 3.18, 2.96, 2.59, 2.81, 3.29, 3.73], "Zn61–H265": [3.07, 2.64, 2.3, 1.88, 1.69, 1.72, 1.72], "O94–Hf178": [2.5, 2.47, 2.46, 2.46, 2.46, 2.55, 2.85], "Hf180–O214": [3.06, 2.97, 2.94, 2.96, 2.96, 2.82, 2.72], "H264–H265": [0.76, 0.76, 0.78, 1.03, 2.1, 3.26, 3.68]}}}, "hydrogen's_vibrations_in_r²SCAN": {"moving_atoms_with_all_others_held": ["H264", "H265"], "harmonic_modes_per_cm": {"start": [351, 441, 519, 757, 830, 4104], "top": ["597i", 562, 950, 1010, 1130, 1509], "end": [463, 665, 987, 1033, 1430, 1664], "H₂ in the gas": [4437]}, "zero_point_energy_to_add_eV": {"barrier": {"H": -0.114, "D": -0.081}, "top_over_H₂_in_the_gas": {"H": 0.04, "D": 0.03}, "reverse_barrier": {"H": -0.067, "D": -0.047}, "reaction_energy": {"H": -0.047, "D": -0.033}}}, "rates": {"about": "Estimates as (kT/h) exp(−barrier/kT), with any zero-point term above, and with no entropy or tunnelling. They are for atoms that already lie as at that end, so the supply of a reactant isn't in them. A barrier under 0.15 eV has none, nor has a path with no top between its ends, or an end that is held or that lies over a dip. The isotope ratio is from the harmonic partition functions of the modes above. An error of 0.1 eV is a factor of 18 at 125 °C, and of 6 at 400 °C.", "forward at 125 °C": {"log10_per_second": {"HSE06": 8.0, "HISS": 7.3, "r²SCAN": 8.9, "r²SCAN+rVV10": 9.0, "RPBE": 9.3}, "spread_in_decades": 2.0, "rate_over_that_with_D_for_every_moving_H": 3.8}, "forward at 400 °C": {"log10_per_second": {"HSE06": 10.3, "HISS": 9.8, "r²SCAN": 10.8, "r²SCAN+rVV10": 10.9, "RPBE": 11.0}, "spread_in_decades": 1.2, "rate_over_that_with_D_for_every_moving_H": 2.6}, "reverse at 125 °C": {"log10_per_second": {"HSE06": -5.6, "HISS": -8.4, "r²SCAN": -4.2, "r²SCAN+rVV10": -4.1, "RPBE": -1.2}, "spread_in_decades": 7.2, "rate_over_that_with_D_for_every_moving_H": 2.0}, "reverse at 400 °C": {"log10_per_second": {"HSE06": 2.2, "HISS": 0.5, "r²SCAN": 3.0, "r²SCAN+rVV10": 3.1, "RPBE": 4.8}, "spread_in_decades": 4.3, "rate_over_that_with_D_for_every_moving_H": 1.6}}, "electrons_in_HSE06": {"gap of amorphous InGaZn₄O₇, eV": 2.47, "start": {"iao_charges": {"H264": -0.05, "H265": 0.03, "Zn51": 0.91, "Ga3": 0.93, "Zn61": 1.03, "Zn42": 1.46}, "localised orbitals over the valence edge of amorphous InGaZn₄O₇": [{"eV": 1.93, "spin": "both", "filling": 1.0, "largest_shares": {"Zn51": 0.27, "Zn61": 0.24, "O197": 0.05, "O188": 0.04}}]}, "top": {"iao_charges": {"H264": -0.34, "H265": -0.19, "Zn51": 1.09, "Ga3": 0.97, "Zn61": 1.25, "Zn42": 1.43}, "localised orbitals over the valence edge of amorphous InGaZn₄O₇": [{"eV": 2.11, "spin": "both", "filling": 1.0, "largest_shares": {"H264": 0.18, "Zn51": 0.17, "Zn61": 0.13, "H265": 0.12}}]}, "end": {"iao_charges": {"H264": -0.54, "H265": -0.55, "Zn51": 1.42, "Ga3": 1.0, "Zn61": 1.45, "Zn42": 1.44}, "localised orbitals over the valence edge of amorphous InGaZn₄O₇": [{"eV": 0.49, "spin": "both", "filling": 1.0, "largest_shares": {"H264": 0.27, "O198": 0.13, "Zn42": 0.08, "O244": 0.07}}]}}, "ends_in_HSE06": {"start": [{"atom": "H264", "bonds_angstrom": {"H265": 0.757}}, {"atom": "H265", "bonds_angstrom": {"H264": 0.757}}, {"atom": "Zn51", "bonds_angstrom": {"O197": 2.114, "O252": 2.131, "O226": 2.238, "Zn61": 2.498}, "bond_angles_degrees": [74.0, 83.4, 85.6, 100.5, 136.2, 140.1]}, {"atom": "Ga3", "bonds_angstrom": {"O110": 1.816, "O130": 1.866, "O67": 1.922, "O204": 1.925}, "bond_angles_degrees": [95.3, 105.1, 109.5, 111.4, 113.9, 118.7]}, {"atom": "Zn61", "bonds_angstrom": {"O90": 2.052, "O130": 2.075, "O259": 2.186, "Zn51": 2.498}, "bond_angles_degrees": [98.4, 102.2, 103.6, 111.2, 114.9, 124.8]}, {"atom": "Zn42", "bonds_angstrom": {"O198": 1.893, "O188": 1.987, "O259": 2.028, "O253": 2.204}, "bond_angles_degrees": [76.7, 82.0, 82.8, 88.7, 110.5, 161.7]}], "end": [{"atom": "H264", "bonds_angstrom": {"Zn42": 1.685, "Zn41": 1.78}, "bond_angles_degrees": [113.0]}, {"atom": "H265", "bonds_angstrom": {"Zn51": 1.623, "Zn61": 1.723}, "bond_angles_degrees": [122.5]}, {"atom": "Zn51", "bonds_angstrom": {"H265": 1.623, "O197": 2.001, "O226": 2.077, "O252": 2.152}, "bond_angles_degrees": [82.9, 87.0, 87.8, 110.8, 123.7, 146.9]}, {"atom": "Ga3", "bonds_angstrom": {"O110": 1.816, "O130": 1.875, "O204": 1.904, "O67": 1.909}, "bond_angles_degrees": [96.7, 105.7, 111.1, 111.9, 112.1, 117.3]}, {"atom": "Zn61", "bonds_angstrom": {"H265": 1.723, "O90": 1.972, "O259": 2.014, "O130": 2.014}, "bond_angles_degrees": [90.3, 104.1, 107.7, 112.9, 115.8, 123.4]}, {"atom": "Zn42", "bonds_angstrom": {"H264": 1.685, "O198": 1.93, "O259": 2.031}, "bond_angles_degrees": [99.2, 108.0, 151.2]}]}, "near_atoms_in_HSE06_angstrom": {"start": {"H265": [-1.8, -0.05, 0.2], "H264": [-2.25, -0.36, -0.32], "Zn61": [0.85, -1.51, -0.38], "Zn51": [1.76, 0.81, -0.14], "Zn42": [-0.97, 0.39, -1.66], "O188": [0.75, 0.54, -2.65], "O259": [-0.66, -1.6, -1.96], "O204": [-1.45, 0.12, 2.17], "O93": [0.23, 2.37, 1.35], "O130": [-0.19, -2.53, 1.09], "Ga3": [-0.22, -1.32, 2.51], "Zn38": [-0.32, 2.95, -0.53], "O198": [-1.81, 2.08, -1.53], "O226": [1.55, 2.84, -1.05], "Zn55": [-2.13, -2.9, 0.62], "O110": [1.35, -0.8, 3.25], "O197": [3.12, 0.86, -1.75], "O90": [2.45, -2.52, -1.18], "Hf180": [0.31, -1.02, -3.72], "O252": [3.31, 1.74, 0.99], "Ga5": [-3.28, -0.23, 2.3], "Zn52": [2.03, 3.02, 1.77], "O73": [-3.55, -1.73, 1.27], "O244": [-3.68, -0.95, -1.95], "Zn58": [3.65, -1.0, -1.45], "O253": [-1.58, 0.3, -3.78], "Zn41": [-4.56, -0.13, -0.35], "O67": [-1.31, -2.16, 3.86], "O222": [-4.35, 1.0, 1.41], "In18": [4.22, 2.38, -0.93]}, "top, those over 0.1 Å from the start": {"H265": [0.0, 0.0, 0.0], "H264": [-1.02, 0.13, -0.02], "Zn61": [0.87, -1.63, -0.44], "Zn42": [-1.45, 0.25, -1.63], "O188": [0.63, 0.61, -2.5], "O259": [-0.61, -1.69, -1.99], "O204": [-1.42, 0.1, 2.27], "Zn38": [-0.36, 2.87, -0.61], "O198": [-1.91, 2.13, -1.67], "Hf180": [0.3, -0.91, -3.66], "O73": [-3.52, -1.68, 1.19], "O244": [-3.5, -0.86, -1.95], "Zn41": [-4.46, -0.15, -0.33]}, "end, those over 0.1 Å from the start": {"H265": [1.12, -0.35, 0.38], "H264": [-2.54, -0.03, -0.06], "Zn61": [0.79, -1.79, -0.5], "Zn51": [1.82, 0.94, -0.31], "Zn42": [-1.63, 0.19, -1.46], "O188": [0.73, 0.61, -2.37], "O259": [-0.67, -1.56, -1.86], "O93": [0.28, 2.3, 1.29], "Zn38": [-0.33, 2.88, -0.6], "O198": [-1.82, 2.1, -1.66], "Hf180": [0.29, -0.84, -3.6], "O73": [-3.44, -1.92, 1.54], "O244": [-3.64, -1.01, -2.11], "Zn58": [3.81, -1.04, -1.43], "Zn41": [-4.29, -0.08, -0.36], "O222": [-4.37, 1.0, 1.52]}}, "run_times": ["r²SCAN relaxation in our DFT code (263 atoms): 108 s on 16 vCPUs (AMD EPYC).", "r²SCAN single point with a search for lower states in our DFT code, 5 runs (262 to 264 atoms): 173 to 417 s each on 32 vCPUs (AMD EPYC, Intel Xeon).", "sketches of the reaction's routes from a model of springs: 6 s on 2 vCPUs (AMD EPYC).", "searches for saddles and their ends with a learned potential, and not DFT (264 atoms): 83 s on one shared H100.", "r²SCAN single point in our DFT code, 2 runs (264 atoms): 76 to 198 s each on 16 vCPUs (AMD EPYC, Intel Xeon).", "r²SCAN relaxation of a reaction's end in our DFT code, 5 runs (262 to 264 atoms): 203 to 559 s each on 16 vCPUs (AMD EPYC, Intel Xeon).", "r²SCAN elastic band in our DFT code (264 atoms): 855 s on 32 vCPUs (AMD EPYC).", "HSE06 relaxation in our DFT code (263 atoms): 42 s on one H200.", "HSE06 single point with a search for lower states in our DFT code (263 atoms): 1,211 s on 32 vCPUs (AMD EPYC).", "HSE06 relaxation of a reaction's end in our DFT code, 3 runs (262 to 264 atoms): 24 to 31 s each on one H200.", "HSE06 elastic band in our DFT code (264 atoms): 179 s on one H200.", "HSE06 single point with a search for lower states in our DFT code, 4 runs (262 to 264 atoms): 61 to 69 s each on one H200.", "HISS single point with a search for lower states in our DFT code, 4 runs (262 to 264 atoms): 79 to 88 s each on one H200.", "HISS single point with a search for lower states in our DFT code (263 atoms): 1,617 s on 32 vCPUs (AMD EPYC).", "RPBE single point with a search for lower states in our DFT code, 5 runs (262 to 264 atoms): 83 to 195 s each on 32 vCPUs (AMD EPYC, Intel Xeon).", "r²SCAN+rVV10 single point with a search for lower states in our DFT code, 5 runs (262 to 264 atoms): 112 to 254 s each on 32 vCPUs (AMD EPYC, Intel Xeon).", "r²SCAN displacements of hydrogen in our DFT code, 3 runs (264 atoms): 453 to 765 s each on 16 vCPUs (AMD EPYC, Intel Xeon)."]}